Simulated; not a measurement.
{"material": "amorphous B₆₀N₂₇H₈Si₅ at 2.475 g/cm³", "nominal_atomic_percent": {"B": 60.0, "H": 8.0, "N": 27.0, "Si": 5.0}, "how_its_cells_were_made": "Learned potentials (NEPs) cooled 6 melts of about 106 atoms (starting temperature 3500 to 4000 K) at 7.6 to 32 K/ps, at the stated density. Of several coolings of each, the amorphous one of lowest energy was annealed by the learned potential PET-MAD. The amorphous ones were 6 from NEP89. VASP, in r²SCAN+rVV10 without spin, then relaxed each glass's atoms at 0 K. Springs hindered gas molecules from forming while it was hot. The density is an input. So fast a quench leaves far more dangling bonds than a real film has, and the composition may really crystallise or unmix.", "cells": 6, "density": {"method": "It's an input.", "g_per_cm3": 2.48}, "pressure": {"method": "The static pressure at that density, in r²SCAN+rVV10 by our DFT code.", "known_error": "It was within 1.5 GPa of VASP's in 19 films. It depends on the quench, and isn't a prediction of a deposited film's stress.", "gpa": 1.9}, "thermal_conductivity": {"method": "Calculated by the harmonic theory of Allen and Feldman, in r²SCAN+rVV10 without spin, by our plane-wave PAW DFT code. That relaxed each cell's atoms again at its volume, to 0.003 eV/Å, and found its force constants by perturbation theory, at 500 eV and the k-point (¼, ¼, ¼). They were interpolated to 4×4×4 wavevectors, with the long-ranged forces of the Born charges. Those forces are left out in cells 1, 2 and 4, and the levels there are smeared by 0.05 eV. A mode's diffusivity sums its couplings to the others by the heat flux, and we gave that sum's delta function a Gaussian's standard deviation of 2.1 to 2.3 meV, which is four spacings of the lower half of the modes. The modes have Bose–Einstein statistics, and the structure is frozen at every temperature. Anharmonicity, the long free paths of sound waves, any electrons' heat and a film's interfaces are left out.", "known_error": "It failed its check, and can read far too low. For 17 films of silicon nitride, silicon and carbon at room temperature, it gave a median 0.7 of the measured value, and 0.4 to 1.0 for eight in ten. It told them apart no better than one constant does. Hydrogenated silicon came out at a third of the measured value, and a bulk diamond-like carbon at under a tenth. Three carbon films read 0.8 to 1.5 at room temperature, and 0.4 to 0.9 at 100 K.", "numerical_tests": "In tests on ten networks' cells, more k-points moved the value at 300 K by 1% or less, and the Born charges' forces by up to 3%. Twice the atoms raised silicon's by 11%. VASP's force constants, with our own sum, agreed within about 1% in one cell.", "cautions": ["Some of these results are doubtful; see the notes after them."], "at_300_k_w_per_m_k": 1.42, "its_standard_error_over_the_cells": 0.01, "by_cell_at_300_k_w_per_m_k": {"1": 1.49, "2": 1.38, "3": 1.42, "4": 1.42, "5": 1.43, "6": 1.41}, "thermal_diffusivity_at_300_k_mm2_per_s": 0.608, "by_temperature_w_per_m_k": {"100 K": 0.438, "150 K": 0.744, "200 K": 1.02, "250 K": 1.24, "300 K": 1.42, "400 K": 1.68, "500 K": 1.84, "600 K": 1.94}, "notes_on_the_results": {"cautions": ["In cell 2, halving or doubling the Gaussian changes the value at 300 K by 10%.", "In every cell, halving or doubling the Gaussian changes the value at 100 K by 22 to 29%.", "Cell 4: Its response to a field was very uneven, or off by over 10% by the program's estimate, so it was run again without the field."]}}, "minimum_thermal_conductivity": {"method": "Cahill and Pohl's formula, for comparison, with the speeds of sound from Voigt's averages of VASP's r²SCAN+rVV10 elastic constants. For those a learned potential proposed how the ions follow a strain.", "known_error": "For 17 films, the value at 300 K was a median 0.75 of the measured one, and 0.55 to 1.5 for eight in ten. It told them apart no better than one constant does.", "longitudinal_and_transverse_speeds_km_per_s": [11.6, 6.78], "at_300_k_w_per_m_k": 1.9, "at_high_temperature_w_per_m_k": 3.5}, "thermodynamics": {"method": "Our harmonic sums over the same r²SCAN+rVV10 modes of our DFT code, at constant volume.", "known_error": "They weren't checked against measurements. They leave out anharmonicity, expansion, the glass transition and the configurational entropy.", "heat_capacity_j_per_g_k": {"100 K": 0.164, "150 K": 0.353, "200 K": 0.562, "250 K": 0.764, "300 K": 0.947, "400 K": 1.24, "500 K": 1.45, "600 K": 1.6}, "vibrational_entropy_at_300_k_j_per_k_and_mole_of_atoms": 7.07, "zero_point_energy_mev_per_atom": 143.0}, "vibrations": {"method": "Our sums over the same harmonic r²SCAN+rVV10 modes and Allen–Feldman diffusivities of our DFT code, with the cells pooled. A participation ratio is 1 where all atoms share a mode's energy equally.", "known_error": "They weren't checked against measurements. In four cells of various glasses, VASP's wavenumbers agreed within about 5 cm⁻¹ (root mean square). So small a cell describes the lowest band poorly, and overstates a localised mode's participation ratio.", "columns": ["per cent of the modes", "their mean diffusivity in mm²/s", "per cent of the conductivity at 300 K", "their mean participation ratio at Γ", "per cent of the infrared intensity at Γ, by the Born charges of cells 3, 5 and 6"], "by_wavenumber_per_cm": {"0 to 200": [4.1, 1.562, 22.7, 0.27, 0.8], "200 to 400": [15.1, 0.74, 34.5, 0.38, 4.1], "400 to 600": [20.0, 0.535, 25.0, 0.45, 6.3], "600 to 800": [20.4, 0.392, 12.8, 0.42, 11.5], "800 to 1000": [17.0, 0.235, 3.9, 0.3, 14.0], "1000 to 1200": [12.2, 0.124, 0.8, 0.2, 19.8], "1200 to 1400": [6.9, 0.104, 0.2, 0.13, 30.5], "1400 to 1600": [1.6, 0.045, 0.0, 0.05, 8.6], "1600 to 1800": [0.2, 0.001, 0.0, 0.01, 0.5], "1800 to 2000": [0.1, 0.007, 0.0, 0.01, 0.9], "2000 to 2200": [0.3, 0.0, 0.0, 0.01, 0.1], "2200 to 2400": [0.3, 0.001, 0.0, 0.01, 1.0], "2400 to 2600": [0.5, 0.0, 0.0, 0.01, 0.2], "2600 to 2800": [0.8, 0.0, 0.0, 0.01, 1.1], "2800 to 3000": [0.1, 0.0, 0.0, 0.01, 0.0], "3200 to 3400": [0.2, 0.0, 0.0, 0.01, 0.2], "3400 to 3600": [0.4, 0.0, 0.0, 0.01, 0.4]}}, "dielectric_response": {"method": "Perturbation theory in r²SCAN+rVV10 by our DFT code, on a shifted 2×2×2 mesh, with the ions' part from the harmonic modes at Γ. One soft mode can dominate that part in a cell, so these are medians over cells 3, 5 and 6.", "known_error": "These weren't checked against measurements, and defect levels in a quenched cell's gap can inflate them. In 16 cells the electronic constant was a median 7% above that of a method in VASP, and the static one 11%. In cell 3, the program warned that the k-points may be too few for this response.", "electronic_dielectric_constant": 8.79, "static_dielectric_constant": 12.4, "mean_born_charges_e": {"B": 0.84, "H": -0.17, "N": -2.41, "Si": 2.89}}, "run_times": ["r²SCAN+rVV10 relaxation, perturbation theory and Allen–Feldman sums in our DFT code, 3 runs (103 to 108 atoms): 282 to 402 s each on 16 vCPUs (AMD EPYC).", "r²SCAN+rVV10 relaxation, perturbation theory with a field and Allen–Feldman sums in our DFT code, 4 runs (103 to 108 atoms): 276 to 518 s each on 16 vCPUs (AMD EPYC)."]}